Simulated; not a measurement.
{"formula": "RbUH2Br8", "space_group": "P-1", "property": "magnetic ground state among collinear orders", "method": {"name": "r²SCAN+rVV10", "program": "dft", "known_error": "On compounds of Ce, Yb and the actinides in our tests, it told rightly whether a magnet has a net moment or is an antiferromagnet in 29 of 41, and gave moments to 30 of 43 that have no magnetic order. Its competing phases and elements may have used any of our builds. Put on one zero, their energies agreed within 0.13 meV per atom in nine of ten, but about one magnetic run in fifty ended in another state."}, "notes": ["The moments are spins alone, and a site's is that within a sphere whose radius is about 0.4 of its atom's shortest bond.", "A label such as Br1 counts that element's sites, in the structure's order.", "The values with spin–orbit coupling rest on a further run, with no atom moved and the spins started along c. All the others leave it out. A small change in an actinide's spin doesn't show that the coupling matters little.", "A partly filled 5f shell has several states in r²SCAN, and a calculation can end in one that is up to 0.1 eV per atom above the lowest, with another gap and another ranking of the magnetic orders.", "The moments on uranium are the spins alone, without the orbital moment, which opposes the spin and is usually as large or larger. The real moments on uranium, and their order, may be quite different, or they may vanish.", "r²SCAN puts the filled 5f levels of uranium too high and the empty ones too low, so the real gap may be much wider than r²SCAN's, as it was by 1.5 to 2 eV in our tests of three dioxides.", "With spin–orbit coupling a gap in r²SCAN+rVV10 is usually too narrow, so it needn't be nearer the real one than the gap without."], "caution": "Some of these results are doubtful; see the notes after them.", "values": {"magnetic_order": "ferromagnetic", "kind_of_order_is_decided_in_this_method": false, "net_moment_μB_per_formula_unit": 1.0, "magnetisation_T": 0.029, "site_moments_μB": {"U": 1.19, "Br1": -0.04, "Br2": -0.05, "Br3": -0.04}, "with_spin_orbit": {"sizes_of_spin_moments_μB": {"U": 1.09}, "net_spin_moment_μB_per_formula_unit": 0.94}, "without_it_on_the_same_k_points": {"sizes_of_spin_moments_μB": {"U": 1.19}, "net_spin_moment_μB_per_formula_unit": 1.0}, "list_of_orders": [{"order": "spins opposed in none of the U–U pairs at 6.62 Å, all at 6.76 Å and none at 9.46 Å", "energy_meV_per_magnetic_atom": -0.3}, {"order": "spins opposed in none of the U–U pairs at 6.62 Å, all at 6.76 Å and all at 9.46 Å", "energy_meV_per_magnetic_atom": -0.3}, {"order": "spins opposed in all of the U–U pairs at 6.62 Å, none at 6.76 Å and none at 9.46 Å", "energy_meV_per_magnetic_atom": -0.3}, {"order": "spins opposed in all of the U–U pairs at 6.62 Å, none at 6.76 Å and all at 9.46 Å", "energy_meV_per_magnetic_atom": -0.3}, {"order": "parallel spins", "energy_meV_per_magnetic_atom": 0}]}, "structure": {"cell": {"a": 6.761, "b": 6.618, "c": 9.464, "alpha": 80.44, "beta": 75.22, "gamma": 78.32}, "sites": [["Rb", "1a", 0, 0, 0], ["U", "1b", 0, 0, 0.5], ["H", "2i", 0.2897, 0.5538, 0.7293], ["Br", "2i", 0.2571, 0.09, 0.6459], ["Br", "2i", 0.2444, 0.6321, 0.4646], ["Br", "2i", 0.2254, 0.1655, 0.2437], ["Br", "2i", 0.2967, 0.4973, 0.8818]], "relaxed_in": "r²SCAN+rVV10", "starting_structure": "a calculated one from the Alexandria database"}, "ground_state": {"method": "r²SCAN+rVV10", "program": "dft", "energy_above_hull_meV_per_atom": 22}, "notes_on_the_results": {"notes": ["By their coarse meshes of k-points, the list's energies can be several meV off.", "The lowest orders that were compared lie within 1 meV per magnetic atom of each other, so in this method the crystal would order only below about 10 K, if at all, unless other pairs of spins couple more strongly.", "The crystal's relaxation moved far from the starting structure.", "The magnetic order is undecided, since the lowest states are too close to rank with confidence. One of them has opposed spins and no net moment, and the values are for another.", "No state is clearly lower than this one, of those found from 13 collinear starts. The list's distances and energies, per U, are from rougher runs with fewer k-points, on the structure relaxed from parallel spins. With the full k-points, and relaxed only where that promised a gain, the best other state lies 0.3 meV per U lower. That is so slight that parallel spins are shown by convention. In the rougher runs, an opposed order at −0.1 meV per U has a gap in r²SCAN+rVV10 that is 0.05 eV wider than parallel spins'. The list leaves out further states, from −0.1 up."]}}